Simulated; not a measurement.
{"formula": "HfTiPd2", "space_group": "P4/mmm", "property": "plasma frequency and Fermi velocity", "method": {"name": "r²SCAN", "program": "The DFT code and BoltzTraP2 26.3.1", "known_error": "In our tests on 28 metals, its plasma frequencies missed the measured ones by 13% in the median and were mostly too high, most of all in the magnets Fe and FeSn, at 1.7 and 2.6 times the measured."}, "notes": ["BoltzTraP2 interpolated the bands from 1782 irreducible k-points. The sums over the Fermi surface are at 300 K, without spin–orbit coupling, averaged over magnetic domains. The plasma frequency is Drude's, unscreened. All electrons are taken to have one mean free path λ, which isn't calculated. Correlations that make electrons heavier are left out.", "These are the figures of the magnetic order that is given, and can change much with that order.", "The remaining notes are on the crystal's structure and ground state.", "r²SCAN can give a metal moments that are too large, or that the real one lacks, and can choose the wrong order."], "caution": "The crystal's structure or ground state is in some doubt; see the notes after the results.", "structure": {"cell": {"a": 4.145, "c": 3.883}, "sites": [["Hf", "1a", 0, 0, 0], ["Ti", "1c", 0.5, 0.5, 0], ["Pd", "2e", 0, 0.5, 0.5]], "relaxed_in": "r²SCAN", "starting_structure": "a calculated one from the Alexandria database"}, "values": {"plasma_frequency_eV": 4.51, "rms_fermi_velocity_1e5_m_per_s": 4.36, "resistivity_times_mean_free_path_1e-16_ohm_m2": 11.4, "lowest_plasma_frequency_eV": 3.92, "highest_plasma_frequency_eV": 5.5, "resistivity_times_mean_free_path_along_best_axis_1e-16_ohm_m2": 8.07, "resistivity_times_mean_free_path_along_worst_axis_1e-16_ohm_m2": 14.3}, "ground_state": {"method": "r²SCAN", "program": "dft", "energy_above_hull_meV_per_atom": 85, "magnetic_order": "antiferromagnetic"}, "notes_on_the_results": {"notes": ["The plasma frequency is 3.92 eV in the ab plane and 5.50 along c, with a root mean square of 4.51. On their own k-mesh, these sums have 0.68 states per eV and atom at the Fermi level.", "The resistivity times λ is 14.3 × 10⁻¹⁶ Ω m² in the ab plane and 8.07 along c, with a harmonic mean of 11.4.", "The remaining notes are on the crystal's structure and ground state.", "In its magnetic order, a distortion strains the crystal by up to 0.3%, which is averaged out in the structure that is given."]}, "run_times": {"this_property": ["r²SCAN single point with band energies, 9 runs (8 atoms, 700 k-points, spin-polarised): from 31 s (bands at 594 k-points) to 51 s (bands at 320 k-points) on 16 vCPUs (Intel Xeon), summing to 6.3 min.", "BoltzTraP2, band interpolation and Boltzmann transport, 4 runs (8 atoms): from 9 s (20 bands, 97 irreducible k-points) to 30 s (20 bands, 1,782 irreducible k-points) on 4 vCPUs (AMD EPYC), summing to 57 s.", "Together these used 1.7 vCPU-hours."]}}